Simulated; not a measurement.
{"what": "The passage of one N₂ molecule from the gas through graphene with a trivacancy.", "series": ["Gases through graphene with a trivacancy (the gas changes)", "N₂ through openings in graphene (the opening changes)"], "method": "Plane-wave PAW DFT in VASP 6.6.1, with Gaussian smearing of 0.05 eV, and a correction of the energy for the cell's dipole. Structures, and every value that names no other method, are from r²SCAN+rVV10 on a shifted 2×2 k-mesh, at its own lattice constant. Structures, paths and vibrations are on quicker settings (450 eV, coarser grids and softer datasets), and the values under energies are single points at 500 eV. At each minimum and top the next lower total moment was tried too. So was the next higher, if the free guest and the empty sheet have that much, if moments were opposed, or if the gap for turning a spin was under 1.2 eV. Where a low-lying state had two or more unpaired electrons on separate atoms, one start with those opposed was tried as well. The values of HSE06+D3(BJ), rev-vdW-DF2, RPBE+D3(0) are single points at those structures, from r²SCAN+rVV10's lowest spin state and any of another total within 0.4 eV, and not their own minima or saddles. D3 is added by the library dftd3, with no three-body term. Each value under energies includes the change that r²SCAN+rVV10 gave on a shifted 4×4 k-mesh. The periodic cell is neutral, with one guest, and the sheet free-standing, with no substrate or field. Spin is collinear, with no spin–orbit coupling. Energies are static, with no zero-point or thermal terms, except where they say so.", "search": "The learned potential PET-MAD-S 1.6 proposed the structures. It relaxed the gas from 36 random places and turns within the sheet, each at a fixed height and within 2.5 Å of the defect's middle, and from ten above it. From 2 of the lowest of those in which the gas and the sheet stayed whole, it pulled the gas out to both sides, which gave 2 whole ways through. r²SCAN+rVV10 followed the lowest from end to end, by our own optimiser: each image was relaxed across the path, with a spring to its proposed place, and the saddles of any highest humps were then converged with no spring. A saddle's order was tested only in the gas's own vibrations. Minima were relaxed in r²SCAN+rVV10 with every atom free and the cell fixed. No way was tried on which the gas comes out in pieces or changes atoms with the sheet, and reactions weren't searched for, so a lower route or minimum may exist.", "lab_check": "This kind missed four of its five marks against measurements, in r²SCAN+rVV10, one of them only for want of two rates. The barriers out of bilayer silica's cage for Ar, Kr and Xe are 1% under, 11% over and 22% over those that we infer from release temperatures on Ru (Zhong et al., Adv. Funct. Mater. 29, 1806583), so their rise from Ar to Xe is 57% too steep. Ten wells on graphene are 19% deeper in all than values scaled from graphite's, and neon's twice as deep. Three wells' heights are within 4%. Of twelve measured limits on rates through perfect sheets, ten are met, and for two we have no rate. We found no measured barrier for a known vacancy, boundary or hole, so those are unchecked.", "known_errors": "The search can miss a lower path or minimum. Eight random cases were searched again, harder and from another seed: seven gave the same within 2 meV, and one a top 16% higher. In cells 1.8 times as large, three cases on graphene and h-BN had tops and wells within 7%. The other functionals are at the main one's lattice constant, so part of their spread is strain. In graphene and h-BN, RPBE gains about 0.8 eV for each Å by which the sheet's bonds lengthen in all, which can be most of a low barrier, and rev-vdW-DF2 a third of that. On the chalcogenides that turns the relaxations' noise into up to 0.01 eV, or all of helium's well. ", "definitions": "Energies count from the free, relaxed gas and the empty sheet, unless they say otherwise. The path runs from above the sheet to below it. A height is that of the gas's centre of mass over the sheet's middle plane, as that lies about the opening. A well is a minimum in which the gas is whole, and none of its atoms lies within 1.2 times their covalent radii's sum of one of the sheet's. A minimum that fails that test counts as bonded, but for a noble gas's. The energy that is simply called the well's is that of the lowest before the path's first hump, or where the faces are alike, of any deeper one after its last, whose mirror image would come first. One within the opening is any between the first and last humps, and can lie outside the sheet. The contacts are the shortest, and the tightest for the atoms' covalent radii, and needn't be whole shells. An element's widening is the mean move, away from the gas and within the sheet's plane, of its atom that is nearest to the gas and any up to 0.3 Å further. A tilt is the angle of the molecule's axis from the upward normal.", "empty_sheet": {"cell": "C69", "lattice_constant_A": 2.456, "faces_are_alike": true, "widest_straight_channel_radius_to_the_nuclei_A": 1.9, "buckling_A": 0.0, "cell_moment_muB": {"r²SCAN+rVV10": 1.0, "HSE06+D3(BJ)": 1.0, "rev-vdW-DF2": 1.0, "RPBE+D3(0)": 1.0}, "about": "It was relaxed from the lowest form that an earlier search, in our DFT code, had found from starts near the plain cut. One whose atoms have hopped to other sites could be lower.", "largest_move_as_the_opening_relaxed_A": 0.47}, "free_gas": {"bonds_A": ["N–N 1.098"], "moment_muB": 0}, "outcome": "In r²SCAN+rVV10 the cell's moment at the top isn't that of the empty sheet and the free gas, so the top and any rate assume that the spin changes freely on the way. The gas bonds to the opening on its way, so it may stay there, and block it or react further, instead of passing. The search met a minimum in which the gas has bonded to the sheet, 5.06 eV under the free gas in r²SCAN+rVV10, which includes any change in the sheet's own form.", "energies": {"top_over_the_free_gas_eV": {"r²SCAN+rVV10": 0.63, "HSE06+D3(BJ)": 0.83, "rev-vdW-DF2": 0.3, "RPBE+D3(0)": 0.65}, "well_over_the_free_gas_eV": {"r²SCAN+rVV10": -0.131, "HSE06+D3(BJ)": -0.124, "rev-vdW-DF2": -0.122, "RPBE+D3(0)": -0.11}, "bonded_minimum_over_the_free_gas_eV": {"r²SCAN+rVV10": -5.06, "HSE06+D3(BJ)": -5.41, "rev-vdW-DF2": -4.94, "RPBE+D3(0)": -4.15}, "top_over_the_well_eV": {"r²SCAN+rVV10": 0.76, "HSE06+D3(BJ)": 0.95, "rev-vdW-DF2": 0.42, "RPBE+D3(0)": 0.76}}, "agreement": {"top_over_the_free_gas": "The 4 functionals span 0.53 eV (84% of r²SCAN+rVV10's value), and agree on the sign.", "well_over_the_free_gas": "The 4 functionals span 0.021 eV (16% of r²SCAN+rVV10's value), and agree on the sign.", "note": "At the top the sheet's bonds are 0.14 Å longer in all than when it is empty. By a fit across our cases, that alone lowers RPBE+D3(0)'s value by about 0.1 eV, as the sheet isn't at its own lattice constant, so the spread here isn't that of the fully relaxed methods."}, "the_gas's_vibrations_per_cm": {"about": "Harmonic, with the sheet held still, and negative where imaginary. Those under about 100 are within the noise.", "free": [2467], "at_the_top": [130, 483, 573, 659, 1651], "along_the_path": 223}, "what_zero_point_energy_would_add_to_the_top_eV": 0.064, "well_before_the_top": {"height_A": 2.93, "from_the_axis_A": 0.27, "tilt_degrees": 79, "own_bonds_A": ["N–N 1.099"], "closest_contacts_A": ["N to C 3.18", "N to C 3.38", "N to C 3.45"], "bader_charge_e": -0.02, "largest_move_of_a_sheet_atom_A": 0.02, "cell_moment_muB": {"r²SCAN+rVV10": 1.0, "HSE06+D3(BJ)": 1.0, "rev-vdW-DF2": 1.0, "RPBE+D3(0)": 1.0}}, "bonded_minimum": {"height_A": 0.0, "from_the_axis_A": 0.74, "tilt_degrees": 90, "own_bonds_A": ["N–N 1.326"], "closest_contacts_A": ["N to C 1.33", "N to C 1.38", "N to C 1.40"], "bader_charge_e": -1.57, "largest_move_of_a_sheet_atom_A": 0.32, "sheet_bonds_opened": ["C–C from 1.83 to 2.44 Å"], "cell_moment_muB": 0}, "top_of_the_path": {"height_A": -1.44, "from_the_axis_A": 0.65, "tilt_degrees": 76, "own_bonds_A": ["N–N 1.194"], "closest_contacts_A": ["N to C 1.40"], "bader_charge_e": -0.56, "widening_A": {"C": -0.02}, "largest_move_of_a_sheet_atom_A": 0.43, "cell_moment_muB": 0, "energy_of_deforming_the_sheet_alone_eV": 0.64}, "path": {"about": "In r²SCAN+rVV10 on the quicker settings and the coarser mesh, with the smearing's entropy. Here energies count from the first image, in which the gas is already near the sheet, at about -0.10 eV from the free gas. The images include the saddles that were climbed. The others are only roughly relaxed, on springs, and can lie a few per cent over those. Of two humps that mirror each other only one was climbed.", "images_height_A": [3.31, 3.32, 3.31, 3.29, 3.26, 3.22, 3.23, 3.27, 3.31, 3.31, 3.29, 3.29, 3.29, 3.3, 3.24, 2.98, 2.72, 2.37, 2.14, 1.87, 1.65, 1.45, 1.23, 0.98, 0.55, 0.16, -0.22, -0.63, -1.11, -1.44, -1.51, -1.74, -2.01, -2.47, -2.93, -3.33], "images_eV": [0.0, 0.0, 0.0, 0.0, 0.0, -0.01, -0.01, 0.0, 0.01, 0.0, 0.0, -0.01, 0.0, 0.0, 0.0, 0.09, 0.38, 0.88, 0.57, 0.33, 0.32, 0.77, -0.8, -2.71, -4.38, -4.87, -4.83, -4.18, -1.58, 0.77, 0.42, 0.29, 0.67, 0.09, -0.01, 0.01], "images_tilt_degrees": [79, 78, 77, 78, 79, 79, 79, 79, 80, 79, 76, 75, 74, 75, 77, 49, 6, 12, 22, 36, 48, 76, 87, 82, 82, 87, 86, 83, 88, 76, 57, 42, 69, 82, 78, 61], "images_cell_moment_muB": [1.0, 1.0, 1.0, 1.0, 1.0, 1.0, 1.0, 1.0, 1.0, 1.0, 1.0, 1.0, 1.0, 1.0, 1.0, 1.0, 1.0, 0.0, 0.0, 0.0, 0.0, 0.0, 0.0, 0.0, 0.0, 0.0, 0.0, 0.0, 0.0, 0.0, 0.0, 0.0, 1.0, 1.0, 1.0, 1.0], "saddles": [{"height_A": 1.45, "eV": 0.77}, {"height_A": -1.44, "eV": 0.77}]}, "structures": {"about": "Cartesian positions in Å, from r²SCAN+rVV10, of the guest and then of 24 of the sheet's atoms about its way.", "cell": [[14.737, 0.0, 0.0], [-7.368, 12.762, 0.0], [0.0, 0.0, 14.0]], "empty": ["C -1.23 2.19 0.00", "C 0.00 1.60 0.00", "C -2.46 4.36 0.00", "C -1.24 3.63 0.00", "C 1.39 -1.62 0.00", "C 2.46 -2.60 0.00", "C 2.37 -0.11 0.00", "C 3.69 -0.62 0.00", "C 1.23 2.19 0.00", "C 2.40 1.37 0.00", "C 0.00 4.33 0.00", "C 1.24 3.63 0.00", "C 3.74 -2.02 0.00", "C 3.64 2.16 0.00", "C 2.46 4.36 0.00", "C -3.69 -0.61 0.00", "C -3.74 -2.02 0.00", "C -2.46 -2.60 0.00", "C -2.38 -0.10 0.00", "C -3.65 2.17 0.00", "C -2.40 1.37 0.00", "C 0.00 -3.87 0.00", "C -1.39 -1.64 0.00", "C 0.00 -2.22 0.00"], "well_before_the_top": ["N -0.21 0.21 2.83", "N 0.75 -0.29 3.03", "C -1.23 2.19 -0.01", "C 0.00 1.61 -0.02", "C -2.46 4.36 0.00", "C -1.24 3.63 -0.01", "C 1.39 -1.63 0.00", "C 2.46 -2.60 0.00", "C 2.37 -0.11 0.00", "C 3.69 -0.62 0.00", "C 1.23 2.19 -0.01", "C 2.40 1.37 0.00", "C 0.00 4.33 -0.01", "C 1.24 3.63 -0.01", "C 3.74 -2.02 0.00", "C 3.64 2.16 0.00", "C 2.46 4.36 0.00", "C -3.69 -0.61 0.00", "C -3.74 -2.02 0.00", "C -2.46 -2.60 0.00", "C -2.38 -0.10 0.00", "C -3.65 2.17 0.00", "C -2.40 1.37 -0.01", "C 0.00 -3.87 0.00", "C -1.39 -1.64 0.00", "C 0.00 -2.23 0.00"], "bonded_minimum": ["N -1.30 -0.46 0.00", "N -0.15 0.19 0.00", "C -1.30 2.29 0.00", "C -0.12 1.52 0.00", "C -2.49 4.41 0.00", "C -1.26 3.69 0.00", "C 1.47 -1.71 0.00", "C 2.54 -2.66 0.00", "C 2.36 -0.19 0.00", "C 3.70 -0.65 0.00", "C 1.16 2.15 0.00", "C 2.33 1.32 0.00", "C -0.01 4.35 0.00", "C 1.20 3.60 0.00", "C 3.79 -2.05 0.00", "C 3.60 2.13 0.00", "C 2.43 4.33 0.00", "C -3.71 -0.55 0.00", "C -3.66 -1.96 0.00", "C -2.41 -2.62 0.00", "C -2.52 0.18 0.00", "C -3.74 2.30 0.00", "C -2.52 1.59 0.00", "C 0.06 -3.95 0.00", "C -1.18 -1.86 0.00", "C 0.14 -2.43 0.00"], "top_of_the_path": ["N 0.16 0.56 -1.36", "N 1.08 -0.14 -1.66", "C -1.21 2.20 -0.19", "C 0.03 1.60 -0.43", "C -2.45 4.36 0.02", "C -1.23 3.63 -0.02", "C 1.37 -1.70 0.14", "C 2.46 -2.61 0.05", "C 2.34 -0.08 -0.13", "C 3.67 -0.62 -0.15", "C 1.24 2.23 -0.07", "C 2.40 1.43 0.00", "C 0.00 4.35 0.02", "C 1.24 3.65 0.04", "C 3.73 -2.00 -0.06", "C 3.64 2.19 0.03", "C 2.46 4.37 0.09", "C -3.69 -0.61 -0.04", "C -3.74 -2.01 0.00", "C -2.46 -2.61 0.04", "C -2.39 -0.07 -0.05", "C -3.64 2.18 -0.06", "C -2.39 1.39 -0.12", "C 0.00 -3.90 0.08", "C -1.36 -1.71 0.04", "C -0.01 -2.31 0.08"]}, "run_times": ["r²SCAN+rVV10 relaxations of the perfect sheet's unit in VASP, at eight lattice constants (2 atoms): 292 s on 8 vCPUs (AMD EPYC).", "r²SCAN+rVV10 relaxation in VASP, with any trials of other spin states, 6 runs (69 to 71 atoms): 979 to 18,816 s each on 16 vCPUs (AMD EPYC, Intel Xeon).", "r²SCAN+rVV10 relaxation in VASP, with any trials of other spin states (2 atoms): 235 s on 8 vCPUs (AMD EPYC).", "a search for resting places and paths, by the learned potential PET-MAD-S 1.6 (71 atoms): 1,460 s on 8 vCPUs (Intel Xeon).", "r²SCAN+rVV10 relaxation of one image across its path, in VASP, 91 runs (71 atoms): 545 to 10,408 s each on 16 vCPUs (AMD EPYC, Intel Xeon).", "r²SCAN+rVV10 search for a saddle in VASP, which didn't settle, 5 runs (71 atoms): 3,861 to 25,335 s each on 16 vCPUs (AMD EPYC).", "r²SCAN+rVV10 search for the lowest crossing of two spin states, in VASP (71 atoms): 18,581 s on 16 vCPUs (AMD EPYC).", "r²SCAN+rVV10 search for a saddle in VASP, with the guest's vibrations and any trials of other spin states there, 2 runs (71 atoms): 3,974 to 6,532 s each on 16 vCPUs (AMD EPYC, Intel Xeon).", "single points in VASP, with any trials of other spin states, by r²SCAN+rVV10, rev-vdW-DF2, RPBE+D3(0), 4 runs (69 to 71 atoms): 4,417 to 9,946 s each on 16 vCPUs (AMD EPYC, Intel Xeon).", "single points in VASP, with any trials of other spin states, by r²SCAN+rVV10, HSE06+D3(BJ), 4 runs (69 to 71 atoms): 1,718 to 7,857 s each on 32 vCPUs (Intel Xeon).", "single points in VASP, with any trials of other spin states, by r²SCAN+rVV10 (69 atoms): 3,217 s on 16 vCPUs (Intel Xeon).", "the guest's vibrations by finite differences, in r²SCAN+rVV10, in VASP (2 atoms): 489 s on 8 vCPUs (AMD EPYC).", "single points in VASP, with any trials of other spin states, by r²SCAN+rVV10, rev-vdW-DF2, RPBE+D3(0) (2 atoms): 185 s on 8 vCPUs (Intel Xeon).", "single points in VASP, with any trials of other spin states, by r²SCAN+rVV10, HSE06+D3(BJ) (2 atoms): 123 s on 8 vCPUs (Intel Xeon).", "single points in VASP, with any trials of other spin states, by r²SCAN+rVV10 (2 atoms): 56 s on 8 vCPUs (AMD EPYC)."]}